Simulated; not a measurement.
{"formula": "Mg2Ir2Sn", "space_group": "C2/c", "property": "optical response and colour of a metal", "method": {"name": "r²SCAN", "program": "dft", "known_error": "In our tests on 21 metals, its reflectance near 633 nm missed the measured one by 4 percentage points in the median, but by 19 to 28 in copper, TiN and AuAl₂, and in an earlier test by 38 in VN."}, "notes": ["The spectrum is that of independent particles, without local fields or spin–orbit coupling. The free electrons' damping isn't calculated, but taken as 0.1 eV. The transitions between bands are smeared by 0.1 eV, and their lifetimes, which would smooth peaks and dips, are left out.", "A reflectance is a flat surface's at normal incidence, and the colour is that of its mirror reflection in daylight. They and ε are means over polarisations. The film is free-standing and has that mean ε, and the sunlight is AM1.5G. The sphere is far smaller than the wavelength, and a value for a range is a mean over photon energy.", "The lowest plasmon is taken as the first energy at which ε₁ rises through zero with an ε₂ under 2, or under 5 if that zero is sharp. The strongest peak of energy loss can lie far higher. Over 8 eV ε₁ often grazes zero, so the plasmon can be many eV wide, and another zero could have counted. Its energy hasn't been tested against measurement."], "values": {"unscreened_plasma_energy_of_free_electrons_eV": 1.89, "least_unscreened_plasma_energy_over_polarisations_eV": 1.31, "polarisation_of_plasmon_and_onset": "in the direction in which the crystal conducts best", "lowest_plasmon_eV": 16.23, "interband_onset_eV": null, "reflectance_percent": {"450 nm": 45, "550 nm": 47, "633 nm": 49, "650 nm": 50}, "permittivity_at_633_nm": {"ε1": 3.9, "ε2": 19}, "interband_ε2": {"0.5 eV": 50, "0.75 eV": 34, "1 eV": 32, "1.25 eV": 24, "1.5 eV": 22, "2 eV": 18, "3 eV": 14, "5 eV": 9.5}, "colour_CIELAB": {"L*": 74, "a*": 0, "b*": 2, "C*": 2}, "sunlight_absorbed_by_an_opaque_piece_percent": 49, "daylight_through_a_10_nm_film_percent": 26, "width_of_hyperbolic_range_eV": 0.0, "absorption_of_a_small_sphere_in_water_um2_per_um3": {"400 to 700 nm": 14, "700 to 1350 nm": 5.2}, "mean_interband_ε2_from_800_to_2500_nm": 31}, "structure": {"cell": {"a": 9.941, "b": 5.124, "c": 7.718, "beta": 107.01}, "sites": [["Mg", "8f", 0.1523, 0.1587, 0.153], ["Ir", "8f", 0.1386, 0.3382, 0.5137], ["Sn", "4e", 0, 0.6509, 0.25]], "relaxed_in": "r²SCAN", "starting_structure": "a guess, made by putting other elements into a known structure and scaling its cell"}, "ground_state": {"method": "r²SCAN", "program": "dft", "energy_above_hull_meV_per_atom": 102, "magnetic_order": "none"}, "notes_on_the_results": {"notes": ["The free electrons' plasma energy is 1.89 eV (2.4 at 15° from c, 1.7 along b and 1.3 at 32° from a). The plasmon is given for light polarised in the direction in which the crystal conducts best. That polarisation's ε₁ first rises through zero at 0.24 eV, but with an ε₂ of 100 that is too damped to count as a plasmon. The lowest zero that is sharp, or has little loss, is the plasmon at 16.23 eV.", "For light polarised in the direction in which the crystal conducts best, the ε₂ of the transitions between bands is already over 1 at 0.3 eV, the lowest energy that is looked at, so no onset is given. A clear window, in which it stays under 1 just above the plasmon, is looked for only where the plasmon lies under 5 eV.", "At 633 nm, by axis, ε is −0.23 + 19i at 44° from a, 5.0 + 17i along b and 7.0 + 20i at 27° from c. Depending on the polarisation, the reflectance runs from 45 to 55%, a contrast of 9 points by the unrounded values.", "The absorption of a small sphere of it in water has no strong, clear peak between 0.5 and 5 eV, but rises to 55 μm² per μm³ by 5 eV. The sphere's plasmon needs ε₁ near −3.5 and a small ε₂.", "From 2.30 eV to 5.04 eV, ε₁ is negative for one polarisation and positive for another, and that is the widest of several such stretches. But to count as hyperbolic it has to be larger in size than ε₂ in both, and no such range is 0.05 eV wide. Within that stretch it comes nearest at 3.88 eV, where ε is −4.5 + 11i perpendicular to the ab plane and 4.4 + 13i along a."]}, "run_times": {"this_property": ["r²SCAN single point with independent-particle optics (10 atoms, 384 k-points, 192-point k-mesh for the optics, 144 bands, k·p interpolation between the k-points): 26 s on 16 vCPUs (AMD EPYC)."]}}